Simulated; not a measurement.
{"title": "The resistivity that dilute C adds to NiAl", "method": "Plane-wave PAW DFT in our DFT code, at 570 eV with a Fermi–Dirac smearing of 0.1 eV. In a small cell of 64 sites, r²SCAN relaxed each defect from one or more shaken starts with no symmetry, and the lowest end was searched for lower electronic and magnetic states in each functional but LAK, which is run without spin, and only where r²SCAN finds no moment. A moment that gains under 0.01 eV is dropped. That form, and up to two within 0.2 eV of it, were then relaxed with their symmetry held in a large cell of 216 sites at the crystal's own lattice, which chose between them. The resistivity is that of a lone defect in the infinite metal, to all orders in the large cell's self-consistent potential (on 3×3×3 k-points), and is averaged over its equivalent sites and orientations. One at.% is one defect for each 100 of the crystal's atoms. PBEsol, RPBE and LAK take the same structure, scaled to their own volume of the crystal. It's the cold, dilute limit, with no phonons, clusters or Kondo effect, and with no spin–orbit coupling unless that is named.", "our tests": "In our r²SCAN tests on about ten symmetric defects in six good metals, a denser mesh or a smearing of 0.04 eV changed the resistivity by at most 2%, and a cell of half the size by at most 4% (or 5% for one very weak scatterer). On 28 impurities' places, about twice as many fresh starts of the same kinds found nothing lower by more than about 0.01 eV, but other kinds of start often did. The functionals' spread is no bound on the error. Every guest between the sites also had a separate search, which began with it in a host atom's place. That found a lower form for about one in twelve, all in compounds, and their records give that form or tell of it. About half of all the guests between the sites also had a wider search in VASP, which led to a form lower than ours for about 4% of them, so some of the rest probably have one too. Where H, B, C, N, O, F, P, S, Cl or Ar stands for a host atom, it was also searched from farther off that site. That found a lower form or pair at about one site in five, as their records say. Other guests had that search only in a few roomy hosts. About 600 of the searched sites also had a wider search in VASP, which led to a still lower form or pair at about 4% of them, so some of the rest probably have one too.", "lab check": "This method passed its lab check on elemental metals. The main method differed from the measured residual resistivities of 67 solutes and vacancies, in 12 elemental metals, by 30% on average, where our limit for passing is 35%. The 6 vacancies were off by a factor of 1.6 on average (5 too high), and the 12 solutes in cobalt by a factor of 1.6 on average (11 too low). The worst was a magnetic solute, too low by a factor of 4.9 in r²SCAN, but within a quarter in three other functionals. The main method differed from 6 less certain values, among them Ru's only two, by a factor of 2.3 on average. We found no measurement for Rh, Ir or a compound.", "host": {"formula": "NiAl", "structure": "CsCl type", "space group": "Pm-3m (221)", "a, b and c in r²SCAN, Å": [2.864, 2.864, 2.864]}, "defects": [{"defect": "C between the sites", "the added resistivity in the dilute limit, in µΩ·cm per at.%, as a mean over directions": {"r²SCAN": 8.56, "PBEsol": 8.51, "RPBE": 8.5, "LAK": 8.7}, "the methods' range, as % of their mean": 2, "that resistivity from the small cell, in r²SCAN": {"relaxed": 9.19}, "the relaxed defect, in r²SCAN": {"nearest atoms' distances from it, Å (and those of their sites in the perfect crystal)": ["2 Al at 1.86 (1.43)", "4 Ni at 1.95 (2.03)"], "largest move of a host atom, Å": 0.43, "swelling of the crystal at a fixed number of sites, Å³, from the stress": 11.1, "Bader charge, e": -1.98, "host atoms' median Bader charges, e": {"Ni": -1.94, "Al": 1.94}}, "search": {"starts": 5, "of which ended in this form": 3, "next lowest ends, in r²SCAN": [{"eV higher, in the large cell": 0.03, "nearest atoms": {"Ni": 2, "Al": 4}, "shortest distance, Å": 1.79}]}, "doubts": ["Some of these results are doubtful; see the notes after them."], "notes_on_the_results": {"doubts": ["Another form lies within 0.04 eV, and may be the real one."]}}, {"defect": "C bound to a vacancy on the Ni site", "the added resistivity in the dilute limit, in µΩ·cm per at.%, as a mean over directions": {"r²SCAN": 13.0, "PBEsol": 12.8, "RPBE": 12.9, "LAK": 13.2}, "the methods' range, as % of their mean": 3, "that resistivity from the small cell, in r²SCAN": {"relaxed": 13.2, "with the host's atoms left on their sites": 11.4}, "the relaxed defect, in r²SCAN": {"nearest atoms' distances from it, Å (and those of their sites in the perfect crystal)": ["1 Ni at 1.93 (1.71)", "4 Al at 2.00 (2.04)"], "largest move of a host atom, Å": 0.23, "distance from the site's middle, Å": 1.16, "swelling of the crystal at a fixed number of sites, Å³, from the stress": 2.7, "Bader charge, e": -2.52, "host atoms' median Bader charges, e": {"Ni": -1.94, "Al": 1.94}}, "search": {"starts": 6, "of which ended in this form": 5, "next lowest ends, in r²SCAN": [{"eV higher, in the small cell": 0.45, "nearest atoms": {"Al": 8, "Ni": 6}, "shortest distance, Å": 2.39}]}}, {"defect": "C begun on the Al site, with a host atom displaced", "the added resistivity in the dilute limit, in µΩ·cm per at.%, as a mean over directions": {"r²SCAN": 11.4, "PBEsol": 11.2, "RPBE": 11.1, "LAK": 11.7}, "the methods' range, as % of their mean": 5, "that resistivity from the small cell, in r²SCAN": {"relaxed": 11.5, "with the host's atoms left on their sites": 8.38}, "the relaxed defect, in r²SCAN": {"nearest atoms' distances from it, Å (and those of their sites in the perfect crystal)": ["1 Ni at 1.76 (3.28)", "2 Ni at 1.90 (2.05)", "1 Ni at 1.91 (2.05)", "1 Ni at 1.98 (2.05)", "1 Al at 2.00 (1.72)"], "largest move of a host atom, Å": 1.72, "distance from the site's middle, Å": 1.14, "swelling of the crystal at a fixed number of sites, Å³, from the stress": 1.8}, "search": {"starts": 8, "of which ended in this form": 2, "next lowest ends, in r²SCAN": [{"eV higher, in the large cell": 0.22, "nearest atoms": {"Ni": 5}, "shortest distance, Å": 1.77}, {"eV higher, in the small cell": 0.5, "nearest atoms": {"Ni": 4, "Al": 1}, "shortest distance, Å": 1.87}]}, "doubts": ["Some of these results are doubtful; see the notes after them."], "notes_on_the_results": {"doubts": ["A host atom has moved 1.72 Å from its site, so the name says only how the defect began, and the method is less reliable for it."]}}], "where it sits": {"about": "Each place's energy over the lowest one's, in eV, with any host atom that it replaces returned to the crystal. Vibrations are left out, and this doesn't say how much dissolves. The energies depend on the host's chemical potentials, and are given at the two outer bounds, where one of its own point defects costs nothing. A compound that forms a second phase first can stop an eV or more short of either. A functional is left out if those defects lack it, or if in it they would form by themselves. A place that is lowest at both bounds is lowest at any composition, and otherwise these don't settle it.", "at the bound that is rich in Ni": {"between the sites": {"r²SCAN": 0.28, "PBEsol": 0.27, "RPBE": 0.17}, "bound to a vacancy on the Ni site": {"r²SCAN": 0.94, "PBEsol": 0.96, "RPBE": 0.76}, "begun on the Al site, with a host atom displaced": {"r²SCAN": 0.0, "PBEsol": 0.0, "RPBE": 0.0}}, "at the bound that is rich in Al": {"between the sites": {"r²SCAN": 0.37, "PBEsol": 0.31, "RPBE": 0.31}, "bound to a vacancy on the Ni site": {"r²SCAN": 0.0, "PBEsol": 0.0, "RPBE": 0.0}, "begun on the Al site, with a host atom displaced": {"r²SCAN": 1.12, "PBEsol": 1.04, "RPBE": 1.05}}, "halfway between those": {"between the sites": {"r²SCAN": 0.0, "PBEsol": 0.0, "RPBE": 0.0}, "bound to a vacancy on the Ni site": {"r²SCAN": 0.15, "PBEsol": 0.19, "RPBE": 0.14}, "begun on the Al site, with a host atom displaced": {"r²SCAN": 0.24, "PBEsol": 0.23, "RPBE": 0.28}}}, "series": ["The resistivity of C between the sites in conductors for wiring", "The resistivity of foreign atoms between the sites of NiAl", "The resistivity of C in place of an atom in conductors for wiring", "The resistivity of foreign atoms on the Ni site of NiAl", "The resistivity of foreign atoms on the Al site of NiAl"], "structures, in r²SCAN": {"crystal": {"primitive vectors, Å": [[2.864, 0.0, 0.0], [0.0, 2.864, 0.0], [0.0, 0.0, 2.864]], "atoms, Å": ["Ni 0 0 0", "Al 1.432 1.432 1.432"], "supercell, in primitive vectors": [[3, 3, 3], [-3, 3, -3], [-3, -3, 3]]}, "C between the sites": {"place in the crystal, Å": [0.0, 1.432, 1.432], "nearest atoms, from there": ["C 0 0 0", "Al -1.863 0 0", "Al 1.863 0 0", "Ni 0 -1.379 -1.379", "Ni 0 -1.379 1.379", "Ni 0 1.379 -1.379", "Ni 0 1.379 1.379", "Al -1.499 0 2.85", "Al -1.499 2.85 0", "Al 1.499 0 2.85", "Al 1.499 0 -2.85", "Al 1.499 2.85 0", "Al 1.499 -2.85 0", "Al -1.499 -2.85 0", "Al -1.499 0 -2.85", "Ni 3.005 -1.464 -1.464", "Ni 3.005 1.464 -1.464", "Ni 3.005 -1.464 1.464", "Ni -3.005 -1.464 -1.464", "Ni -3.005 -1.464 1.464", "Ni -3.005 1.464 -1.464", "Ni -3.005 1.464 1.464", "Ni 3.005 1.464 1.464"]}, "C bound to a vacancy on the Ni site": {"place in the crystal, Å": [0.0, 0.0, 0.0], "nearest atoms, from there": ["C 0 -1.157 0", "Al 1.406 -1.387 -1.406", "Al 1.406 -1.387 1.406", "Al -1.406 -1.387 -1.406", "Al -1.406 -1.387 1.406", "Al -1.412 1.435 1.412", "Al 1.412 1.435 1.412", "Al 1.412 1.435 -1.412", "Al -1.412 1.435 -1.412", "Ni 0 2.891 0", "Ni 2.961 0.048 0", "Ni -2.961 0.048 0", "Ni 0 0.048 2.961", "Ni 0 0.048 -2.961", "Ni 0 -3.092 0", "Ni 2.822 0.011 2.822", "Ni 2.822 0.011 -2.822", "Ni -2.822 0.011 2.822", "Ni -2.822 0.011 -2.822", "Ni 0 2.85 -2.853", "Ni 2.853 2.85 0", "Ni -2.853 2.85 0", "Ni 0 2.85 2.853", "Ni 0 -2.879 2.876", "Ni 0 -2.879 -2.876", "Ni 2.876 -2.879 0", "Ni -2.876 -2.879 0"]}, "C begun on the Al site, with a host atom displaced": {"place in the crystal, Å": [1.432, 1.432, 1.432], "nearest atoms, from there": ["Ni 0.397 -0.529 0.397", "C -0.001 1.142 -0.001", "Ni 1.343 1.35 -1.333", "Ni -1.333 1.35 1.343", "Ni -1.342 1.38 -1.342", "Ni -1.393 -1.456 -1.393", "Ni 1.376 1.507 1.376", "Ni 1.465 -1.526 -1.534", "Ni -1.534 -1.526 1.465", "Al 2.837 -0.083 0.029", "Al 0.029 -0.083 2.837", "Al -2.862 -0.048 0.003", "Al 0.003 -0.048 -2.862", "Al 0.011 -2.922 0.011", "Al -0.008 3.14 -0.008", "Al 2.81 -0.034 2.81", "Al -2.83 -0.011 -2.83", "Al 0.037 -2.861 2.815", "Al 2.815 -2.861 0.037", "Al 2.851 -0.008 -2.847", "Al -2.847 -0.008 2.851", "Al 0.003 2.892 -2.848", "Al -2.848 2.892 0.003", "Al 2.867 2.905 -0.009", "Al -0.009 2.905 2.867", "Al -0.007 -2.91 -2.87", "Al -2.87 -2.91 -0.007"]}}, "run_times": ["r²SCAN relaxation of the perfect crystal in our DFT code (2 atoms): 6 s on 8 vCPUs (AMD EPYC).", "r²SCAN relaxations from several starts, without symmetry, in our DFT code, 3 runs (64 to 65 atoms): 658 to 983 s each on 16 vCPUs (AMD EPYC).", "r²SCAN relaxation in our DFT code, 5 runs (216 to 217 atoms): 90 to 352 s each on 16 vCPUs (AMD EPYC).", "r²SCAN search for lower electronic states in our DFT code, 3 runs (64 to 65 atoms): 168 to 252 s each on 16 vCPUs (AMD EPYC).", "PBEsol stresses of the perfect crystal, for its volume, in our DFT code (2 atoms): 8 s on 8 vCPUs (AMD EPYC).", "PBEsol search for lower electronic states in our DFT code, 3 runs (64 to 65 atoms): 62 to 117 s each on 16 vCPUs (AMD EPYC).", "RPBE stresses of the perfect crystal, for its volume, in our DFT code (2 atoms): 9 s on 8 vCPUs (AMD EPYC).", "RPBE search for lower electronic states in our DFT code, 3 runs (64 to 65 atoms): 86 to 133 s each on 16 vCPUs (AMD EPYC).", "r²SCAN residual resistivity in our DFT code, 8 runs (64 to 217 atoms): 34 to 367 s each on 16 vCPUs (AMD EPYC).", "PBEsol residual resistivity in our DFT code, 3 runs (216 to 217 atoms): 146 to 217 s each on 16 vCPUs (AMD EPYC).", "RPBE residual resistivity in our DFT code, 3 runs (216 to 217 atoms): 146 to 377 s each on 16 vCPUs (AMD EPYC).", "LAK stresses of the perfect crystal, for its volume, in our DFT code (2 atoms): 10 s on 8 vCPUs (AMD EPYC).", "LAK residual resistivity in our DFT code, 3 runs (216 to 217 atoms): 198 to 467 s each on 16 vCPUs (AMD EPYC).", "r²SCAN single point on the perfect supercell in our DFT code, 2 runs (64 to 216 atoms): 8 to 15 s each on 16 vCPUs (AMD EPYC).", "PBEsol single point on the perfect supercell in our DFT code (216 atoms): 15 s on 16 vCPUs (AMD EPYC).", "RPBE single point on the perfect supercell in our DFT code (216 atoms): 14 s on 16 vCPUs (AMD EPYC).", "r²SCAN stresses of the perfect crystal, for its volume, in our DFT code (2 atoms): 9 s on 8 vCPUs (AMD EPYC)."]}